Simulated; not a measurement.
{"formula": "Cs2GaNpBr6", "space_group": "C2/m", "property": "relaxed structure and formation energy", "method": {"name": "r²SCAN+rVV10", "program": "dft", "known_error": "On compounds of Pa to Cm in our tests, with or without rVV10, it missed over 50 measured formation enthalpies by 0.07 to 0.08 eV per atom and 147 volumes by 2.2% on average."}, "notes": ["A learned potential took the relaxation's first steps, and DFT finished it. No distortion of lower symmetry was looked for, except any that an order of spins or orbitals brings, so the crystal may be unstable against one.", "The values with spin–orbit coupling rest on a further run, with no atom moved and the spins started along c. All the others leave it out. With Pa to Cm we haven't tested the coupling's effect on the formation energy against measurement, and it can differ much between functionals and between programs.", "The hull is built from a list of measured and predicted phases of these elements, in the same method. Most of those were relaxed by a learned potential and then loosely by DFT, which in a few left the potential's cell as it was.", "In our tests the cohesive energies of Th to Cm missed by up to 1 eV per atom.", "A label such as Br1 counts that element's sites, in the structure's order.", "Our list of phases has no other structure of this formula, so none was compared.", "A partly filled 5f shell has several states in r²SCAN, and a calculation can end in one that is up to 0.1 eV per atom above the lowest, with another gap and another ranking of the magnetic orders. An order of the 5f electrons can distort a crystal far more here than it really does: in our tests it strained a cubic one by 3.5%.", "The moments on neptunium are the spins alone, without the orbital moment, which opposes the spin and is usually as large or larger. The real moments on neptunium, and their order, may be quite different, or they may vanish.", "Neptunium has no stable isotope, so this crystal is radioactive.", "r²SCAN+rVV10 can choose the wrong magnetic order, or give one to a crystal that really has none."], "caution": "Some of these results are doubtful; see the notes after them.", "values": {"formation_energy_eV_per_atom": -1.709, "energy_above_hull_meV_per_atom": 69, "cohesive_energy_eV_per_atom": 3.55, "band_gap_eV": 1.72, "gap_is_direct": false, "least_direct_gap_eV": 1.77, "density_g_per_cm3": 4.53, "volume_Å3_per_atom": 38.55, "magnetic_order": "ferromagnetic", "kind_of_order_is_decided_in_this_method": false, "net_moment_μB_per_formula_unit": 4.0, "formation_energy_with_spin_orbit_eV_per_atom": -1.684, "band_gap_with_spin_orbit_eV": 1.66, "dimensions_of_bonding": 3, "is_polar": false, "nearest_neighbours_Å": {"Np–Br": 2.88, "Ga–Br": 2.99, "Cs–Br": 3.58}, "neighbours": {"Cs": "11 Br at 3.58 to 4.49 Å [1 more Br at 4.91 Å]", "Ga": "6 Br (2 at 2.99 and 4 at 3.02 Å) [GaBr₆ octahedron, angles 83 to 97°]", "Np": "6 Br at 2.88 Å [NpBr₆ octahedron]", "Br1": "1 Np at 2.88 Å, 1 Ga at 2.99 Å and 3 Cs (1 at 3.58 and 2 at 4.05 Å)", "Br2": "1 Np at 2.88 Å, 1 Ga at 3.02 Å and 4 Cs (2 at 3.74, 1 at 4.39 and 1 at 4.49 Å)"}, "lowest_mixture_of_other_formulas": [{"formula": "Cs2NpBr5", "space_group": "Pnma", "share_of_atoms": 0.6, "formation_energy_eV_per_atom": -2.046, "structure_is_by_analogy": true}, {"formula": "CsGaBr3", "space_group": "P2_1/c", "share_of_atoms": 0.25, "formation_energy_eV_per_atom": -1.422, "structure_is_by_analogy": true}, {"formula": "NpBr3", "space_group": "P6_3/m", "share_of_atoms": 0.1, "formation_energy_eV_per_atom": -1.952, "structure_is_from": "the Materials Project"}, {"formula": "Ga", "share_of_atoms": 0.05}], "energy_above_that_mixture_meV_per_atom": 69}, "structure": {"cell": {"a": 14.081, "b": 7.964, "c": 8.493, "beta": 125.94}, "sites": [["Cs", "4i", 0.2527, 0, 0.7502], ["Ga", "2a", 0, 0, 0], ["Np", "2d", 0, 0.5, 0.5], ["Br", "4i", 0.2563, 0, 0.1754], ["Br", "8j", 0.0425, 0.2504, 0.303]], "relaxed_in": "r²SCAN+rVV10", "before_relaxation": {"source": "a calculated one from the Alexandria database", "space_group": "Immm", "cell": {"a": 8.354, "b": 8.4, "c": 11.859}, "sites": [["Cs", "4i", 0, 0, 0.2432], ["Ga", "2b", 0, 0.5, 0.5], ["Np", "2d", 0.5, 0, 0.5], ["Br", "4j", 0.5, 0, 0.2572], ["Br", "8n", 0.241, 0.255, 0]]}}, "notes_on_the_results": {"notes": ["The crystal's relaxation began in space group Immm with 10 atoms in the primitive cell, and didn't keep that symmetry.", "Through its 6 Br, Ga shares corners with 6 Np. Through its 6 Br, Np shares corners with 6 Ga. That count leaves out Cs.", "The formation energy is relative to bcc Cs, α-Ga, α-Np and solid Br₂.", "The magnetic order is undecided, since the lowest states are too close to rank with confidence.", "The gap depends on the order: in r²SCAN+rVV10 and on the same k-points, another state, with opposed spins and no net moment, has a gap that is 0.11 eV wider.", "The band gap is indirect, from the zone-boundary point k = (0, 0, 0.5) to the zone-boundary point k = (0.5, 0.5, −0.5). Both edges of the gap belong to the majority spin. The least direct gap within one spin lies at the zone-boundary point k = (0, 0, 0.5). r²SCAN puts the filled 5f levels of neptunium too high and the empty ones too low, so the real gap may be much wider than r²SCAN's, as it was by 1.5 to 2 eV in our tests of three dioxides. Here k is in the reciprocal axes of the conventional cell."]}, "run_times": {"relaxation_and_ground_state": ["The learned potential PET-OMat, first guess at the structure, which DFT may not use (10 atoms): 7 s on 4 vCPUs (AMD EPYC).", "r²SCAN+rVV10 single point, 4 runs (10 atoms, spin-polarised): from 42 s (32 k-points, light settings) to 77 s (3×3×3 k-mesh) on 4 vCPUs (Intel Xeon), summing to 4.0 min.", "r²SCAN+rVV10 single point, 5 runs (spin-polarised): from 20 s (20 atoms, 16 k-points, light settings) to 56 s (10 atoms, 120 k-points) on 16 vCPUs (Intel Xeon), summing to 2.8 min.", "r²SCAN+rVV10 relaxation, 5 runs (spin-polarised): from 67 s (10 atoms, 5×5×5 k-mesh, 2 steps) to 44 min (20 atoms, 15 k-points, 24 steps) on 16 vCPUs, summing to 52 min.", "r²SCAN+rVV10 relaxation, with its SCF unconverged (20 atoms, 15 k-points, spin-polarised): 3.8 min on 16 vCPUs (Intel Xeon).", "r²SCAN+rVV10 single point with band energies, 2 runs (10 atoms, 120 k-points, spin-polarised): 80 s (bands at 44 k-points) and 98 s (bands at 75 k-points) on 16 vCPUs (Intel Xeon).", "r²SCAN+rVV10 single point with band energies (10 atoms, 16 k-points, bands at 12 k-points, spin-polarised): 2.2 min on 4 vCPUs (Intel Xeon).", "r²SCAN+rVV10+SOC single point with band energies (10 atoms, 16 k-points, bands at 12 k-points): 4.2 min on 16 vCPUs (Intel Xeon).", "Together these used 18 vCPU-hours."]}}